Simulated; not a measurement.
{"film": "RuSi", "face": "CsCl-type RuSi(110)", "precursor": "Ru(C6H6)(chd)", "co_reactants": ["SiH3N(CH3)2"], "abbreviations": {"chd": "1,3-cyclohexadiene, C6H8", "C6H6": "benzene, C6H6"}, "about": "A calculated cycle of thermal atomic layer deposition (ALD), in growth on one face of the film itself, so it says nothing of nucleation on another material. Its values are calculated, and use a measurement only where they say so. The precursor and the process may never have been tried, and volatility wasn't calculated. * marks an adsorbed species, (g) a gas and (s) a solid. Formulas show which atoms are joined, and no multiple bonds.", "caveat": "In rev-vdW-DF2's tests of this slab with Cl, CO and an adatom, a finer k-mesh than the energies' moved an energy of adsorption by up to 0.03 eV (1.5%), a wider cell (where the site was the same) by 0.02 eV (1.1%), and more held layers by 0.04 eV (2.2%), where the percentages are of those energies' mean size. The film is taken to be this form of the crystal, though it may grow in another, or be amorphous.", "series": ["Thermal ALD on CsCl-type RuSi(110) with SiH3N(CH3)2, in which the metal's precursor changes", "Thermal ALD on CsCl-type RuSi(110) from Ru(C6H6)(chd), in which the co-reactant changes", "Thermal ALD from Ru(C6H6)(chd) and SiH3N(CH3)2, in which the film or its face changes"], "conditions": "Ru(C6H6)(chd) at 10 Pa for 2 s, then SiH3N(CH3)2 at 100 Pa for 10 s, each followed by 5 s in vacuum.", "method": {"slab": "The slab was cut from the crystal at rev-vdW-DF2's lattice (a = 2.931 Å), and is 6.3 Å thick, with its lowest 50% of atoms held and Ru and Si outermost. In rev-vdW-DF2 it had the lowest surface energy of 8 endings of 5 low-index faces that aren't polar, each in its smallest cell, at chemical potentials midway between those of the film's equilibria with its two neighbouring solids.", "dft": "Plane-wave PAW DFT in our DFT code. Each adsorbed fragment and each step was calculated alone on a slab about 11 to 14 Å wide. Learned potentials proposed poses and paths, and rev-vdW-DF2 gave the structures and the adsorbates' harmonic vibrations. r²SCAN+rVV10, optB88-vdW and RPBE are single points on those. optB88-vdW is close kin to rev-vdW-DF2, so their agreement shows little. RPBE has no dispersion, and can leave a molecule unbound on those structures, which acts as a false barrier to its landing, so its kinetics means little for bulky precursors.", "network": "The steps were listed by rule: the loss of each ligand, the scissions of small fragments, chosen transfers of H and of ligands, and the ways to volatile products. A step outside that list may be faster. A metal complex or silane that any of our cycles doses is taken only in the pose in which it lands, even where a step makes it on the face. Some have a form that is lower by 0.2 to about 2 eV, so such a step can be far too slow. A larger ligand breaks down only by the one or two routes that a rough search with the learned potential PET-MAD found easiest, and takes H in one order. That choice matters: for one Ru precursor, adding other cycles' carbon fragments cut the growth 7 to 600 times, and the precursor's own deposition thousands of times.", "rates": "Harmonic transition-state theory, on the adsorbates' own modes less a saddle's lowest, with those under 50 cm⁻¹ raised to that, and ideal gases with their full entropy. There's no tunnelling, and equivalent paths count once. Diffusion and a molecule's landing in its adsorbed state are assumed to have no barrier. An atom joins or leaves a solid, with no barrier, as a bare adatom. On a flat face a lone one usually lies well above the solid, so the last ligand may leave more easily at a real step or island. A metal atom can also do so with one of the face's O, as at a kink, and in a further run with one halogen. Either can give etching, which may or may not be real. Where DFT's layers of a compound film's own elements, or of Al or Zn, gather into islands, atoms also pass straight between those and the solids, which can speed etching as well as growth, though a step's values are a lone adatom's. Other atoms first have to leave theirs.", "simulation": "Our own mean-field rate equations, with 15 sites a nm² and nothing fitted to measurements, ran from the clean face for up to 100 cycles. Residues can go on building up for thousands, so even a growth that isn't marked as still changing may later fall, or stop. By-products never return, one with a metal, Si or B but no C or H leaves no faster than its vapour pressure in that functional allows (where it isn't also a reactant, and the calculated solids and 100 Pa of O2 can make it up; RPBE's is often many powers of ten above the others', and can give false etching), and the face keeps its structure. In a cycle, residues stay on top and block the face, and a solid that their chemical potentials favour is only noted. The precursor was also run by itself, on the steps that all its cycles on this face share, and once more with its metal's carbides, nitrides, oxides and phosphides free to grow and one atomic layer of the film within reach. Any carbon of its own can also become graphite, with no barrier, in a third such run, and in no other. In those three its own O, and its N except on a nitride, are crowded as its other fragments are. No other solid has a surface of its own, so the model can miss the growth of an oxide that ends a real window. The cycles ended sooner only where they repeated exactly, or were very slow to integrate. Any others are marked as still changing if their deposit varied by over 5% plus 0.005 atoms a nm² in the last 30, unless they swing. A swing's mean can depend on the time steps. The metal and each calculated compound of the film's two elements can grow, with no barrier to nucleation or to mixing, though a bare metal atom reaches a compound only through its pure solid, and one atomic layer of the earlier film can react in each cycle, or in the whole of a reactant's run by itself. Many windows rest on that depth. Si or B that nothing takes up stays adsorbed, so its dose limits itself by assumption. Bare foreign adatoms that are under 1e-20 a site name no solid, unless the face also holds islands of them, or bare carbon chains.", "crowding": "A fragment's binding weakens as in DFT's layers of it, or of one with the same two or more atoms other than H, and steeply beyond the densest, which a small cell can make too sharp for a large ligand. Any other, and NH3, is raised by the layer's spreading pressure times its van der Waals footprint, and if it's volatile by at most its binding. Any attraction in DFT's layers is left out, unless single atoms gather into islands. A gas with a calculated vapour pressure counts as volatile above 1e-4 Pa, a sharp switch that can itself start or stop the growth. Only this cycle's own layers lend their curves, so another cycle on this face may crowd the same fragment differently. A molecule that may lie on top of the layer takes almost no room, so one that evaporates slowly can pile up past a layer. A metal complex's saddle is raised as its reactants are, and any other by the mean of its two sides. There are no hydrogen bonds between unlike species, so NH3 and H2O are hindered too much. In 5678 of our rev-vdW-DF2 calculations of a fragment or a saddle in a layer of another, made after this rule was chosen, the mean rise was 0.52 eV, and 0.80 eV by this rule, whose mean error was 0.50 eV (77% of the rises' mean size). 40% of those layers were of O, CO, Cl or F, and 75% on pure metals. A full layer can jam, since a step's products need their whole size in it, which can give a false lack of growth. Growth can be very sensitive to those sizes: making one residue 7% smaller cut one cycle's a hundredfold, and giving fragments that differ only in H their own sizes, in place of one, moved some onsets by over 200 K, in several functionals alike. The model also assumes that H crowds only H, that bare metal atoms crowd only each other, that a co-reactant's own O, N, halogen, Si, B, Al or Zn species crowd only each other (but for O beside a halide or oxide precursor), and that all the rest crowd each other. In DFT's layers those groups do crowd each other. The assumption stands in for a real layer's defects and for reactions on top of it, so the groups' amounts can add up to more than a real face holds. One further run has a single group. Where a layer was calculated in two cells, and its lone fragment binds more strongly in the wider one than in the narrower, that gain is left out, as is any smaller repulsion."}, "checks_against_measurements": ["This model missed our pass mark against published processes (70% of each outcome right, and temperatures within 50 K, better than guessing their median and 75% in order). So did an earlier version, whose cases guided its changes. It ran at its own doses, on flat faces, and is fitted to no case, but wasn't built blind to any. Growth counted, self-limited or not, at any temperature that the paper tried, unless one foreign solid stayed favoured. The figures are rev-vdW-DF2's. Its new cases are too few for a pass. Of 6 processes that grew the metal, it grew it in 3, but all of those are just old cases with one more dose. In 6 that grew an oxide or a nitride, it grew no metal, but nothing else either. For 7 precursors, its temperatures of decomposition were a mean 219 K from the published ones (42% of the absolute temperature; +162 K with its sign), or 120 K (23%; +40 K) if their carbon can become graphite, against 85 K for guessing their median. Many of the published ones are only upper bounds, and one is disputed. On the old cases, which are no test of the changes, it grew the metal in 19 of the 24 that did (RPBE in 4, and rev-vdW-DF2 in 2 if every adsorbate crowds every other), and wrongly in 3 of the 11 that didn't. It was off by 78 K (16%; +58 K) in 18 lowest reported temperatures of growth, against 47 K for guessing, and by 267 K (50%; +255 K) in 8 of decomposition, or 126 K (24%; +37 K) with graphite, against 86 K. Temperatures outside 50 to 650 °C count as those ends, and without graphite 9 of the 15 precursors didn't decompose below 650 °C. Most of the processes that grew the metal burn the ligands of Ru, Rh or Ir, and none confirms the model's growth from a chloride, or of a silicide or an aluminide.", "Against the tabulated enthalpies of 26 whole reactions of 12 precursors (halides, carbonyls and RuO₄), for each molecule of precursor, the mean absolute error was 1.57 eV (47% of the mean size) in rev-vdW-DF2, 1.59 (47%) in r²SCAN+rVV10, 1.94 (57%) in optB88-vdW and 1.76 (52%) in RPBE. Every one was too far uphill in every method, so the methods' spread doesn't show this error. VASP repeated three of them in all but RPBE, and was a further 0.05 to 0.36 eV uphill (2% to 13% of the error). In rev-vdW-DF2, 93 differences between them of over 0.3 eV (5.1 on average) were 15% off, and 95% had the right sign. So rev-vdW-DF2 missed our pass mark (0.5 eV and 15%). For 3 that burn two precursors' ligands, the mean absolute error was 5.53 eV (8.9% of the mean size) in rev-vdW-DF2, 4.46 (7.1%) in r²SCAN+rVV10, 5.67 (9.1%) in optB88-vdW and 4.88 (7.8%) in RPBE. So rev-vdW-DF2 missed our pass mark (the same).", "Against 15 barriers of small molecules on Ru, Rh, Ir and NiAl, derived from measurements (three are those of functionals that match molecular beams, one of them RPBE), the mean absolute error was 0.41 eV (46% of the mean size) in rev-vdW-DF2, 0.50 (55%) in r²SCAN+rVV10, 0.35 (39%) in optB88-vdW and 0.16 (18%) in RPBE. On average rev-vdW-DF2 put the 7 from the gas 0.56 eV (77%) too low, the 5 splittings on the surface 0.29 eV (31%) too low and the 3 recombinations 0.28 eV (22%) too high. In rev-vdW-DF2, 29 differences between them of over 0.2 eV (0.87 on average) were 58% off, and 86% had the right sign. So rev-vdW-DF2 missed our pass mark (0.2 eV and 25%, with differences under 50% off and 85% right in sign). RPBE met it. Trends between faces are barely tested. No measured case had a halogen, a precursor or a large ligand, or was on Mo or a silicide.", "Against 9 binding energies of H, O and small molecules on Ru, Rh and Ir, derived from measurements, the mean absolute error was 0.33 eV (29% of the mean size) in rev-vdW-DF2, 0.49 (43%) in r²SCAN+rVV10, 0.33 (29%) in optB88-vdW and 0.29 (25%) in RPBE. In rev-vdW-DF2, all of them were too strong. RPBE's error is mostly that of NH₃ and two alkanes, which it binds too weakly or not at all. In rev-vdW-DF2, 7 differences between them of over 0.2 eV (0.61 on average) were 25% off, and 100% had the right sign. So rev-vdW-DF2 missed our pass mark (0.2 eV and 25%, with differences under 50% off and 85% right in sign). Trends between faces are barely tested. No measured case had a halogen, a precursor or a large ligand, or was on Mo or a compound."], "this_network": {"fragments": 86, "steps": {"with a saddle": 116, "with an estimated top": 5}, "layers": 17}, "how_steps_are_given": "Each functional's list is the reaction energy and the barrier (electronic, in eV), and log10 of the rate constant per second at 200, 300 and 400 °C. All are for the bare face, and count from reactants that lie apart, so crowding changes them. A rate is the constant times each reactant's coverage, and a landing's is for one site at its dose's pressure. The bonds and the prefactor are rev-vdW-DF2's, and the prefactor goes with the electronic barrier at 300 °C. The lists of fastest steps rank only scissions, chosen transfers and desorption, and not additions or most other reverse steps, which may be faster.", "cycle": {"simulation": "rev-vdW-DF2's at 575 °C", "outcome": "self-limited growth, off the film's composition, with solid C favoured", "its last cycle's balance for each Ru atom, to two figures, without traces but with side reactions, which an endless supply of gas can make huge": "Ru(C6H6)(chd)(g) + 1.5 SiH3N(CH3)2(g) → 0.5 Ru2Si3(s) + 1.1 C6H6(g) + 1.4 CH3NCH2(g) + 2.8 C2H2(g) + 0.091 HCN(g) + 4.1 H2(g)", "route": "One closed route along that cycle's net flows, for one unit of Ru2Si3. Others run beside it, so its net reaction needn't be the balance.", "net": {"reaction": "2 Ru(C6H6)(chd)(g) + 3 SiH3N(CH3)2(g) → Ru2Si3(s) + 2 C6H6(g) + 3 CH3NCH2(g) + 6 C2H2(g) + 8 H2(g)", "electronic energy, and free energy at 200, 300 and 400 °C with each gas at 1 bar, in eV": {"rev-vdW-DF2": [13.07, 1.91, -0.07, -2.07], "r²SCAN+rVV10": [14.38, 3.21, 1.24, -0.76], "optB88-vdW": [12.97, 1.81, -0.17, -2.17], "RPBE": [11.13, -0.03, -2.01, -4.01]}, "agreement": "The functionals disagree on the sign at 300 °C, where they differ by up to 3.25 eV, or 372% of its mean size.", "by_other_methods": {"about": "Enthalpy at 298 K, partly from measurement. The gases and the solid's free atoms are in each method, in Gaussians, with rev-vdW-DF2's vibrations. The atoms condense by their elements' measured enthalpies of sublimation (CRC Handbook, 2000), and a compound forms from its elements in rev-vdW-DF2. It has no spin–orbit coupling, whose lowering of a heavy atom would put deposition further downhill. No rate or simulation uses it. Against the tabulated enthalpies of 12 reductions of gaseous halides and oxides by H₂, the mean absolute error was 0.46 eV (20% of the mean size) in ωB97M-V, 0.55 (23%) in ωB97M(2) and 0.35 (15%) in CCSD(T). So ωB97M-V missed our pass mark (0.5 eV and 15%). On the 26 reactions by which the slabs' methods were checked, the mean absolute error was 0.72 eV (21% of the mean size) in ωB97M-V, 0.85 (25%) in ωB97M(2) and 0.32 (9.4%) in CCSD(T). On the 3 that burn ligands, the mean absolute error was 1.68 eV (2.7% of the mean size) in ωB97M-V, 1.68 (2.7%) in ωB97M(2) and 0.32 (2.1%) in CCSD(T) (on the 1 that gave a value). No scored case had Rh or Ir.", "enthalpy_at_25_°C_eV": {"CCSD(T)": 11.09, "ωB97M-V": 10.96, "ωB97M(2)": 12.59}}}, "doses": [{"dose": "Ru(C6H6)(chd)", "sum": "2 Ru(C6H6)(chd)(g) + 3 Si* → Ru2Si3(s) + 2 C6H6(g) + 4 C2H2(g) + 4 H2(g) + 2 C2*", "steps": [{"step": "Ru(C6H6)(chd)(g) → Ru(C6H6)(chd)*", "times": "2", "rev-vdW-DF2": [-0.84, 0.0, 3.7, 3.7, 3.6], "r²SCAN+rVV10": [-1.0, 0.0, 3.7, 3.7, 3.6], "optB88-vdW": [-0.91, 0.0, 3.7, 3.7, 3.6], "RPBE": [0.45, 0.45, -6.2, -5.2, -4.4]}, {"step": "Ru(C6H6)(chd)* → Ru(cyclo[CCHCHCHCHCH])(chd)* + H*", "times": "2", "rev-vdW-DF2": [-1.32, 0.48, 8.1, 8.9, 9.4], "r²SCAN+rVV10": [-1.39, 0.49, 8.0, 8.7, 9.3], "optB88-vdW": [-1.26, 0.52, 7.6, 8.5, 9.0], "RPBE": [-0.32, 0.73, 5.4, 6.6, 7.5], "bonds_at_the_saddle": "C–H 1.46 Å", "log10_prefactor": 13.0}, {"step": "Ru(cyclo[CCHCHCHCHCH])(chd)* → Ru(chd)* + cyclo[CCHCHCHCHCH]*", "times": "2", "rev-vdW-DF2": [0.22, 0.87, 3.9, 5.6, 6.7], "r²SCAN+rVV10": [0.14, 0.92, 3.4, 5.1, 6.3], "optB88-vdW": [0.18, 0.76, 5.1, 6.5, 7.5], "RPBE": [-0.03, 0.56, 7.3, 8.3, 9.1], "bonds_at_the_saddle": "Ru–C 2.48 Å", "log10_prefactor": 13.2}, {"step": "Ru(chd)* → Ru(cyclo[CH2CHCHCHCHCH])* + H*", "times": "2", "rev-vdW-DF2": [0.09, 0.43, 9.7, 10.3, 10.8], "r²SCAN+rVV10": [0.08, 0.42, 9.9, 10.5, 10.9], "optB88-vdW": [0.16, 0.53, 8.6, 9.4, 10.0], "RPBE": [0.2, 0.48, 9.2, 9.9, 10.4], "bonds_at_the_saddle": "C–H 1.46 Å", "log10_prefactor": 14.1}, {"step": "Ru(cyclo[CH2CHCHCHCHCH])* → Ru* + cyclo[CH2CHCHCHCHCH]*", "times": "2", "note": "Its top is the highest of several saddles.", "rev-vdW-DF2": [1.1, 1.92, -8.0, -4.5, -2.1], "r²SCAN+rVV10": [1.04, 1.97, -8.5, -4.9, -2.4], "optB88-vdW": [1.13, 1.77, -6.4, -3.2, -1.0], "RPBE": [1.6, 2.35, -12.5, -8.3, -5.3], "bonds_at_the_saddle": "Ru–C 2.33 Å", "log10_prefactor": 12.4}, {"step": "cyclo[CH2CHCHCHCHCH]* → C6H6* + H*", "times": "2", "rev-vdW-DF2": [-0.01, 0.78, 7.3, 8.5, 9.3], "r²SCAN+rVV10": [-0.01, 0.85, 6.5, 7.8, 8.8], "optB88-vdW": [-0.03, 0.76, 7.4, 8.6, 9.5], "RPBE": [-0.05, 0.71, 8.0, 9.1, 9.9], "bonds_at_the_saddle": "C–H 1.46 Å", "log10_prefactor": 15.3}, {"step": "C6H6* → C6H6(g)", "times": "2", "rev-vdW-DF2": [0.74, 0.74, 9.3, 10.6, 11.4], "r²SCAN+rVV10": [0.82, 0.82, 8.5, 9.9, 10.8], "optB88-vdW": [0.64, 0.64, 10.4, 11.5, 12.2], "RPBE": [-0.68, 0.0, 13.0, 13.1, 13.1], "log10_prefactor": 17.1}, {"step": "cyclo[CCHCHCHCHCH]* → cyclo[CCCHCHCHCH]* + H*", "times": "2", "rev-vdW-DF2": [0.55, 0.93, 4.7, 6.3, 7.4], "r²SCAN+rVV10": [0.63, 1.01, 3.9, 5.6, 6.8], "optB88-vdW": [0.55, 0.96, 4.4, 6.0, 7.1], "RPBE": [0.35, 0.74, 6.7, 7.9, 8.7], "bonds_at_the_saddle": "C–H 1.69 Å", "log10_prefactor": 14.4}, {"step": "cyclo[CCCHCHCHCH]* → CCHCHCHCHC*", "times": "2", "rev-vdW-DF2": [0.52, 1.14, 1.2, 3.2, 4.6], "r²SCAN+rVV10": [0.49, 1.11, 1.6, 3.5, 4.9], "optB88-vdW": [0.64, 1.2, 0.6, 2.7, 4.2], "RPBE": [1.04, 1.47, -2.3, 0.3, 2.2], "bonds_at_the_saddle": "C–C 2.04 Å", "log10_prefactor": 13.3}, {"step": "CCHCHCHCHC* → CHCHCHC* + CHC*", "times": "2", "rev-vdW-DF2": [0.8, 1.38, -0.8, 1.6, 3.4], "r²SCAN+rVV10": [0.71, 1.46, -1.6, 1.0, 2.8], "optB88-vdW": [0.87, 1.28, 0.2, 2.5, 4.1], "RPBE": [0.97, 1.4, -1.0, 1.5, 3.3], "bonds_at_the_saddle": "C–C 2.25 Å", "log10_prefactor": 13.8}, {"step": "CHCHCHC* → CHCHC* + CH*", "times": "2", "rev-vdW-DF2": [0.31, 1.54, -2.5, 0.2, 2.1], "r²SCAN+rVV10": [0.36, 1.6, -3.2, -0.3, 1.7], "optB88-vdW": [0.23, 1.63, -3.5, -0.6, 1.5], "RPBE": [0.34, 1.57, -2.8, 0.0, 1.9], "bonds_at_the_saddle": "C–C 2.14 Å", "log10_prefactor": 13.7}, {"step": "CHCHC* → CHC* + CH*", "times": "2", "rev-vdW-DF2": [0.96, 1.49, -1.6, 1.1, 2.9], "r²SCAN+rVV10": [0.94, 1.5, -1.7, 1.0, 2.9], "optB88-vdW": [1.07, 1.61, -2.8, 0.1, 2.1], "RPBE": [1.08, 1.64, -3.2, -0.2, 1.8], "bonds_at_the_saddle": "C–C 2.09 Å", "log10_prefactor": 14.2}, {"step": "CH* → C* + H*", "times": "4", "rev-vdW-DF2": [0.42, 1.08, 3.0, 4.8, 6.1], "r²SCAN+rVV10": [0.34, 1.17, 2.0, 4.0, 5.4], "optB88-vdW": [0.44, 1.0, 3.9, 5.5, 6.7], "RPBE": [0.61, 1.19, 1.8, 3.8, 5.2], "bonds_at_the_saddle": "C–H 1.75 Å", "log10_prefactor": 14.3}, {"step": "CHC* + H* → C2H2*", "times": "4", "rev-vdW-DF2": [-0.38, 0.8, 4.3, 5.7, 6.8], "r²SCAN+rVV10": [-0.42, 0.88, 3.4, 5.0, 6.2], "optB88-vdW": [-0.45, 0.82, 4.1, 5.6, 6.6], "RPBE": [-0.46, 0.81, 4.2, 5.7, 6.7], "bonds_at_the_saddle": "C–H 1.57 Å", "log10_prefactor": 12.8}, {"step": "C2H2* → C2H2(g)", "times": "4", "rev-vdW-DF2": [1.87, 1.87, -1.9, 1.5, 3.8], "r²SCAN+rVV10": [2.08, 2.08, -4.2, -0.4, 2.2], "optB88-vdW": [1.77, 1.77, -0.8, 2.3, 4.5], "RPBE": [1.11, 1.11, 6.2, 8.1, 9.5], "log10_prefactor": 17.9}, {"step": "2 C* → C2*", "times": "2", "note": "Its top isn't a converged saddle, but is held where a learned potential's was.", "rev-vdW-DF2": [-0.04, 0.5, 2.7, 4.3], "r²SCAN+rVV10": [0.17, 1.46, -2.1, 0.6, 2.5], "optB88-vdW": [-0.14, 1.2, 0.7, 2.9, 4.4], "RPBE": [-0.55, 1.02, 2.6, 4.4, 5.7], "log10_prefactor": 13.4}, {"step": "2 H* → H2*", "times": "4", "rev-vdW-DF2": [0.1, 0.2, 10.9, 11.2, 11.5], "r²SCAN+rVV10": [0.07, 0.17, 11.2, 11.5, 11.7], "optB88-vdW": [0.12, 0.24, 10.4, 10.8, 11.2], "RPBE": [0.05, 0.16, 11.3, 11.6, 11.8], "bonds_at_the_saddle": "H–H 1.32 Å", "log10_prefactor": 12.9}, {"step": "H2* → H2(g)", "times": "4", "rev-vdW-DF2": [0.35, 0.35, 11.5, 12.1, 12.4], "r²SCAN+rVV10": [0.48, 0.48, 10.1, 10.9, 11.4], "optB88-vdW": [0.26, 0.26, 12.5, 12.8, 13.1], "RPBE": [0.13, 0.13, 13.0, 13.1, 13.1], "log10_prefactor": 15.1}, {"step": "Ru* → Ru(s)", "times": "2", "reaction_energy_eV": {"rev-vdW-DF2": -1.86, "r²SCAN+rVV10": -1.65, "optB88-vdW": -1.77, "RPBE": -1.63}}, {"step": "2/3 Ru(s) + Si* → 1/3 Ru2Si3(s)", "times": "3", "reaction_energy_eV": {"rev-vdW-DF2": -1.12, "r²SCAN+rVV10": -1.31, "optB88-vdW": -1.09, "RPBE": -1.26}}]}, {"dose": "SiH3N(CH3)2", "sum": "3 SiH3N(CH3)2(g) + 2 C2* → 3 CH3NCH2(g) + 2 C2H2(g) + 4 H2(g) + 3 Si*", "steps": [{"step": "SiH3N(CH3)2(g) → SiH3N(CH3)2*", "times": "3", "rev-vdW-DF2": [-2.11, 0.0, 5.0, 4.9, 4.9], "r²SCAN+rVV10": [-2.32, 0.0, 5.0, 4.9, 4.9], "optB88-vdW": [-1.94, 0.0, 5.0, 4.9, 4.9], "RPBE": [-0.89, 0.0, 5.0, 4.9, 4.9]}, {"step": "SiH3N(CH3)2* → SiH2N(CH3)2* + H*, with no saddle by assumption", "times": "3", "note": "Many starts of SiH3N(CH3)2* fell apart as they relaxed on the learned potential PET-MAD, so the simulation lets it split and rejoin with no saddle, beside any path that has one. DFT didn't test that.", "reaction_energy_eV": {"rev-vdW-DF2": -0.07, "r²SCAN+rVV10": -0.03, "optB88-vdW": -0.1, "RPBE": -0.06}}, {"step": "SiH2N(CH3)2* → SiHN(CH3)2* + H*", "times": "3", "rev-vdW-DF2": [0.17, 0.48, 9.1, 9.9, 10.5], "r²SCAN+rVV10": [0.23, 0.59, 8.0, 9.0, 9.7], "optB88-vdW": [0.16, 0.49, 9.0, 9.9, 10.5], "RPBE": [0.18, 0.51, 8.8, 9.7, 10.3], "bonds_at_the_saddle": "Si–H 3.47 Å", "log10_prefactor": 14.2}, {"step": "SiHN(CH3)2* → SiN(CH3)2* + H*", "times": "3", "rev-vdW-DF2": [0.06, 0.4, 11.3, 11.9, 12.4], "r²SCAN+rVV10": [-0.03, 0.36, 11.7, 12.3, 12.7], "optB88-vdW": [0.17, 0.53, 9.9, 10.8, 11.4], "RPBE": [-0.24, 0.12, 13.0, 13.1, 13.1], "bonds_at_the_saddle": "Si–H 3.39 Å", "log10_prefactor": 15.4}, {"step": "SiN(CH3)2* → N(CH3)2* + Si*", "times": "3", "rev-vdW-DF2": [1.07, 1.23, -0.7, 1.5, 3.1], "r²SCAN+rVV10": [1.25, 1.48, -3.3, -0.6, 1.3], "optB88-vdW": [1.01, 1.1, 0.7, 2.7, 4.1], "RPBE": [1.55, 1.55, -4.1, -1.2, 0.8], "bonds_at_the_saddle": "N–Si 2.65 Å", "log10_prefactor": 12.4}, {"step": "N(CH3)2* → CH3NCH2* + H*", "times": "3", "rev-vdW-DF2": [0.12, 0.7, 6.3, 7.4, 8.2], "r²SCAN+rVV10": [0.13, 0.69, 6.5, 7.6, 8.3], "optB88-vdW": [0.24, 0.87, 4.6, 6.0, 7.0], "RPBE": [0.3, 0.89, 4.4, 5.8, 6.9], "bonds_at_the_saddle": "C–H 1.55 Å", "log10_prefactor": 13.6}, {"step": "CH3NCH2* → CH3NCH2(g)", "times": "3", "rev-vdW-DF2": [1.27, 1.27, 5.5, 7.7, 9.2], "r²SCAN+rVV10": [1.37, 1.37, 4.4, 6.8, 8.4], "optB88-vdW": [1.24, 1.24, 5.9, 8.0, 9.4], "RPBE": [0.24, 0.24, 13.0, 13.1, 13.1], "log10_prefactor": 18.8}, {"step": "C2* + H* → CHC*", "times": "2", "rev-vdW-DF2": [-0.86, 0.71, 5.2, 6.5, 7.4], "r²SCAN+rVV10": [-0.96, 0.75, 4.8, 6.1, 7.1], "optB88-vdW": [-0.74, 0.66, 5.7, 6.9, 7.7], "RPBE": [-0.86, 0.74, 4.8, 6.2, 7.1], "bonds_at_the_saddle": "C–H 1.50 Å", "log10_prefactor": 12.7}, {"step": "CHC* + H* → C2H2*", "times": "2", "values": "as above"}, {"step": "C2H2* → C2H2(g)", "times": "2", "values": "as above"}, {"step": "2 H* → H2*", "times": "4", "values": "as above"}, {"step": "H2* → H2(g)", "times": "4", "values": "as above"}]}]}, "competing_reactions": {"fastest_steps_of_each_reactant_and_ligand": {"Ru(C6H6)(chd)*": [{"step": "Ru(C6H6)(chd)* → Ru(C6H6)(chd)(g)", "rev-vdW-DF2": [0.84, 0.84, 9.1, 10.6, 11.5], "r²SCAN+rVV10": [1.0, 1.0, 7.5, 9.2, 10.4], "optB88-vdW": [0.91, 0.91, 8.3, 9.9, 11.0], "RPBE": [-0.45, 0.0, 13.0, 13.1, 13.1], "log10_prefactor": 18.0}, {"step": "Ru(C6H6)(chd)* → Ru(cyclo[CCHCHCHCHCH])(chd)* + H*", "values": "as above"}, {"step": "Ru(C6H6)(chd)* → Ru(cyclo[CH2CHCHCHCHCH])(C6H6)* + H*", "rev-vdW-DF2": [-0.71, 0.58, 7.6, 8.5, 9.2], "r²SCAN+rVV10": [-0.67, 0.62, 7.1, 8.1, 8.9], "optB88-vdW": [-0.46, 0.59, 7.5, 8.4, 9.1], "RPBE": [0.91, 0.91, 3.0, 4.5, 5.6], "bonds_at_the_saddle": "C–H 1.69 Å", "log10_prefactor": 13.6}], "SiH3N(CH3)2*": [{"step": "SiH3N(CH3)2* → SiH2N(CH3)2* + H*, with no saddle by assumption", "values": "as above"}, {"step": "SiH3N(CH3)2* → SiH2N(CH3)2* + H*", "rev-vdW-DF2": [-0.07, 0.13, 12.0, 12.2, 12.3], "r²SCAN+rVV10": [-0.03, 0.17, 11.6, 11.9, 12.1], "optB88-vdW": [-0.1, 0.11, 12.3, 12.4, 12.5], "RPBE": [-0.06, 0.16, 11.8, 12.0, 12.1], "bonds_at_the_saddle": "Si–H 2.74 Å", "log10_prefactor": 13.4}, {"step": "SiH3N(CH3)2* → N(CH3)2* + SiH3*", "rev-vdW-DF2": [0.64, 1.11, 2.0, 4.0, 5.4], "r²SCAN+rVV10": [0.72, 1.15, 1.6, 3.6, 5.1], "optB88-vdW": [0.55, 1.02, 2.9, 4.8, 6.0], "RPBE": [0.62, 1.11, 2.0, 4.0, 5.4], "bonds_at_the_saddle": "N–Si 3.60 Å", "log10_prefactor": 13.7}, {"step": "SiH3N(CH3)2* → SiH3N(CH3)2(g)", "rev-vdW-DF2": [2.11, 2.11, -3.1, 0.7, 3.4], "r²SCAN+rVV10": [2.32, 2.32, -5.4, -1.2, 1.8], "optB88-vdW": [1.94, 1.94, -1.3, 2.2, 4.6], "RPBE": [0.89, 0.89, 10.0, 11.5, 12.5], "log10_prefactor": 19.3}], "chd*": [{"step": "chd* → cyclo[CH2CHCHCHCHCH]* + H*", "rev-vdW-DF2": [0.16, 0.89, 5.6, 7.0, 7.9], "r²SCAN+rVV10": [0.17, 0.97, 4.8, 6.3, 7.3], "optB88-vdW": [0.19, 0.91, 5.4, 6.8, 7.7], "RPBE": [0.33, 0.97, 4.8, 6.3, 7.3], "bonds_at_the_saddle": "C–H 1.65 Å", "log10_prefactor": 14.8}, {"step": "chd* → chd(g)", "rev-vdW-DF2": [1.53, 1.53, 2.6, 5.3, 7.1], "r²SCAN+rVV10": [1.67, 1.67, 1.2, 4.1, 6.1], "optB88-vdW": [1.41, 1.41, 3.9, 6.4, 8.1], "RPBE": [0.05, 0.05, 13.0, 13.1, 13.1], "log10_prefactor": 18.8}], "C6H6*": [{"step": "C6H6* → C6H6(g)", "values": "as above"}, {"step": "C6H6* → cyclo[CCHCHCHCHCH]* + H*", "rev-vdW-DF2": [0.36, 1.12, 3.2, 5.1, 6.4], "r²SCAN+rVV10": [0.3, 1.18, 2.6, 4.6, 6.0], "optB88-vdW": [0.34, 1.11, 3.4, 5.2, 6.5], "RPBE": [0.38, 0.89, 5.8, 7.2, 8.2], "bonds_at_the_saddle": "C–H 1.76 Å", "log10_prefactor": 15.0}]}, "the_precursor_alone": {"about": "One dose and purge of the precursor on the clean face at 400 °C, in rev-vdW-DF2's simulation.", "gases_given_off_less_taken_up_per_nm2": {"H2(g)": 2.6, "Ru(C6H6)(chd)(g)": -1.5, "C6H6(g)": 0.75}, "left_on_each_nm2": {"cyclo[CCCHCHCHCH]*": 1.2, "Ru(cyclo[CH2CHCHCHCHCH])*": 0.84, "CCHCHCHC*": 0.19, "C2*": 0.1}, "one_of_its_routes": "Ru(C6H6)(chd)(g) → Ru(cyclo[CH2CHCHCHCHCH])* + cyclo[CCCHCHCHCH]* + 3/2 H2(g)", "steps": [{"step": "Ru(C6H6)(chd)(g) → Ru(C6H6)(chd)*", "values": "as above"}, {"step": "Ru(C6H6)(chd)* → Ru(cyclo[CCHCHCHCHCH])(chd)* + H*", "values": "as above"}, {"step": "Ru(cyclo[CCHCHCHCHCH])(chd)* → Ru(chd)* + cyclo[CCHCHCHCHCH]*", "values": "as above"}, {"step": "Ru(chd)* → Ru(cyclo[CH2CHCHCHCHCH])* + H*", "values": "as above"}, {"step": "cyclo[CCHCHCHCHCH]* → cyclo[CCCHCHCHCH]* + H*", "values": "as above"}, {"step": "2 H* → H2*", "times": "3/2", "values": "as above"}, {"step": "H2* → H2(g)", "times": "3/2", "values": "as above"}]}, "by_thermodynamics": {"about": "Each reactant's most favourable overall reaction by itself or with the film, whatever its rate, among the calculated solids and this network's gases, by rev-vdW-DF2's free energy at 300 °C.", "Ru(C6H6)(chd)": {"reaction": "Ru(C6H6)(chd)(g) → Ru(s) + 17/2 C(s) + 7/2 CH4(g)", "electronic energy, and free energy at 200, 300 and 400 °C with each gas at 1 bar, in eV": {"rev-vdW-DF2": [-5.39, -7.0, -7.3, -7.58], "r²SCAN+rVV10": [-5.57, -7.17, -7.47, -7.75], "optB88-vdW": [-5.54, -7.15, -7.45, -7.73], "RPBE": [-4.44, -6.05, -6.35, -6.63]}, "agreement": "The functionals agree on the sign at 300 °C, where they differ by up to 1.12 eV, or 16% of its mean size."}, "SiH3N(CH3)2": {"reaction": "1/2 RuSi(s) + SiH3N(CH3)2(g) → 1/4 Ru2Si3(s) + 1/4 Si3N4(s) + 1/2 H2(g) + 2 CH4(g)", "electronic energy, and free energy at 200, 300 and 400 °C with each gas at 1 bar, in eV": {"rev-vdW-DF2": [-3.24, -3.9, -4.04, -4.17], "r²SCAN+rVV10": [-3.5, -4.17, -4.3, -4.44], "optB88-vdW": [-3.28, -3.95, -4.08, -4.22], "RPBE": [-3.0, -3.67, -3.81, -3.94]}, "agreement": "The functionals agree on the sign at 300 °C, where they differ by up to 0.49 eV, or 12% of its mean size."}}, "decomposition_in_the_gas": {"method": "Single points in Gaussian bases in our DFT code, on PBE0-D3(BJ) structures, for the single steps that a search with the learned potential OrbMol-v2 found likeliest. Saddles have transition-state theory's rates, and bonds that break without one a ceiling, from rejoining at every collision. The rates are for 10 Pa of the vapour in 100 Pa of N2, and are forward ones alone, so less is lost where the products rejoin. Surfaces, chains and routes of several steps aren't counted, and can be far faster. Against 5 measured rates of silanes' and aluminium alkyls' eliminations at high pressure, the rates were off by a mean factor of 18.1 in ωB97M-V, 19.8 in PBE0-D3(BJ) and 86.0 in r²SCAN-D4. As free-energy barriers, in ωB97M-V, 8 differences between them of over 0.2 eV (0.68 on average) were 29% off, and 100% had the right sign. So ωB97M-V missed our pass mark (tenfold, with differences under 50% off and 85% right in sign). No transition metal's rate was checked, nor the slowing at low pressure. These rates aren't in the simulation.", "Ru(C6H6)(chd)": {"fastest_at_400_°C": "Ru(C6H6)(chd) → Ru(chd) + C6H6", "doubts": ["A cyclic diene can pass its hydrogens to the metal and on to another ligand, or lose them as H2, in several steps, which the total lacks.", "Some of these results are doubtful; see the notes after them."], "log10 of a ceiling on the calculated channels' forward rate per second at 200, 300 and 400 °C": {"ωB97M-V": [-14.0, -8.3, -4.3], "PBE0-D3(BJ)": [-14.0, -8.3, -4.3], "r²SCAN-D4": [-15.0, -9.1, -5.0], "ωB97M(2)": [-20.2, -13.4, -8.6], "CCSD(T)": [-17.6, -11.3, -6.8]}, "notes_on_the_results": {"doubts": ["ωB97M-V's energy of Ru(C6H6)(chd) → Ru(chd) + C6H6 is 33 kJ/mol below CCSD(T)'s 338 (both electronic), so the main value is unsure.", "The energy of Ru(C6H6)(chd) → Ru(chd) + C6H6 by ωB97M(2) lies 47 kJ/mol outside the other functionals' 305 to 314 (all electronic). Either side may be wrong."]}}, "SiH3N(CH3)2": {"fastest_at_400_°C": "SiH3N(CH3)2 → SiHN(CH3)2 + H2", "log10 of the calculated channels' forward rate per second at 200, 300 and 400 °C": {"ωB97M-V": [-14.8, -9.8, -6.3], "PBE0-D3(BJ)": [-13.4, -8.7, -5.3], "r²SCAN-D4": [-12.9, -8.3, -4.9], "ωB97M(2)": [-15.8, -10.6, -7.0], "CCSD(T)": [-15.0, -10.0, -6.5]}}}}, "simulated_growth": {"about": "Simulated every 25 °C. Growth is the metal's atoms a nm² in the last cycle, and counts from 0.15. It's unlimited, as in chemical vapour deposition, if it's over 30 or if a dose of the precursor by itself still deposits over a quarter as much after 200 to 1,900 s of it, on the shared steps, which lack any traps or routes that this cycle's add. That deposit may then still be changing, by tenfold or more. What one reactant deposits otherwise is named at about that share, and etching is a net loss of the metal. Such rates assume an endless supply of gas. Self-limited growth needn't be saturated, since the cycle may clear the residues that stop a reactant by itself. A window is where growth is self-limited, the metal's share of the deposit is within 9 at.% of the film's, the precursor doesn't go on depositing with its residues, and no foreign solid is named. One is named only if it's favoured at the end of every dose (in unlimited growth, of the precursor's), among the elements and the incomplete set of compounds, nearly all binary, that were calculated. The face also has to hold over one atom a nm² of each of its foreign elements, even if only in whole ligands, so a solid may be favoured within a window too. Of several, the one that gains most for each of its atoms is named, though another may be more stable. All four functionals put every checked deposition from a halide, a carbonyl or RuO4 too far uphill, by about half of its enthalpy's mean size, so a lack of growth, or etching, may be false even where they agree.", "doubt": "Any metal from the precursor by itself grows at this compound face's rates, though it would soon cover the face, so such growth may be false. The precursor's carbon has no sink in the model's main runs, so any that stays shuts the face, and limits the growth by assumption. A lack of deposition by the precursor alone, or a window's upper end, is therefore no sign that it's stable. In the other limit, if its carbon can also become graphite with no barrier, which may be too easy, the precursor alone first goes on depositing at 425 °C in rev-vdW-DF2. Only bare C atoms and chains become graphite, so any other fragments can jam the face, and delay that by over 100 K. Growth counts as self-limited at 600 to 650 °C in r²SCAN+rVV10, though it's unlimited at a lower temperature. Only thresholds tell the two apart, so it may still rise in step with the dose.", "rev-vdW-DF2": {"outcomes": {"50 to 550 °C": "no growth of RuSi, with solid C favoured", "575 to 650 °C": "self-limited growth, off the film's composition, with solid C favoured"}, "°C": [100, 150, 200, 250, 300, 350, 400], "Ru in a cycle": [0, 0, 0, 0, 0, 0.0082, 0.0077], "Si in a cycle": [0, 0, 0, 0, 0, 0.012, 0.011], "Ru from the precursor alone, with no sink for its carbon": [0, 0, 0, 0, 0, 0, 0.024], "Ru from the precursor alone, if its residues can form solids, and its carbon graphite, with no barrier": [0, 0, 0, 0, 0, 0.0051, 0.069], "still_changing_in_the_last_cycle": "375 °C", "C left in broken ligands by its first dose": [8.5, 6.5, 6.3, 6.1, 6.5, 8.5, 8.7], "at_400_°C_where_the_cycles_give_no_growth": {"left_on_each_nm2": {"Si*": 14, "CCHCHCHC*": 1.5, "cyclo[CCCHCHCHCH]*": 1.1, "C2*": 0.52}, "most_limiting_step": "The face is still slowly filling with C, of which the doses remove less than they bring."}}, "r²SCAN+rVV10": {"outcomes": {"50 to 175 °C": "no growth of RuSi, with solid C favoured", "200 to 225 °C": "no growth of RuSi, with solid SiC favoured", "250 to 475 °C": "no growth of RuSi, with solid C favoured", "500 °C": "self-limited growth, off the film's composition, with solid C favoured", "525 to 575 °C": "unlimited growth, off the film's composition, with solid C favoured; the precursor by itself deposits more if its residues can form RuC (which is unstable to its elements at 300 °C, and so stands for an impure film)", "600 to 650 °C": "self-limited growth, off the film's composition, with solid C favoured; the precursor by itself deposits more if its residues can form RuC (which is unstable to its elements at 300 °C, and so stands for an impure film)"}, "°C": [100, 150, 200, 250, 300, 350, 400], "Ru in a cycle": [0, 0, 0, 0, 0, 0.0072, 0.012], "Si in a cycle": [0.013, 0, 0, 0, 0, 0.011, 0.018], "Ru from the precursor alone, with no sink for its carbon": [0, 0, 0, 0, 0, 0, 0.025], "Ru from the precursor alone, if its residues can form solids, and its carbon graphite, with no barrier": [0, 0, 0, 0, 0, 0, 0.038], "still_changing_in_the_last_cycle": "375 to 425 °C", "C left in broken ligands by its first dose": [9.8, 9.2, 6.7, 6.6, 6.4, 6.4, 7.0], "at_400_°C_where_the_cycles_give_no_growth": {"left_on_each_nm2": {"Si*": 14, "CCHCHCHC*": 1.3, "cyclo[CCCHCHCHCH]*": 1.3, "Ru(cyclo[CH2CHCHCHCHCH])*": 0.11}, "most_limiting_step": "None was found within a few cycles, but making cyclo[CCHCHCHCHCH]* + H* → C6H6* ten times faster both ways helps later. Over the last 20 of 200 more cycles the mean growth is 0.19 with that haste, and 0.0047 without. No other step was followed so long."}}, "optB88-vdW": {"outcomes": {"50 to 650 °C": "no growth of RuSi, with solid C favoured"}, "°C": [100, 150, 200, 250, 300, 350, 400], "Ru in a cycle": [0, 0, 0, 0, 0.0069, 0, 0], "Si in a cycle": [0, 0, 0, 0, 0.01, 0, 0], "Ru from the precursor alone, with no sink for its carbon": [0, 0, 0, 0, 0.0091, 0.015, 0], "Ru from the precursor alone, if its residues can form solids, and its carbon graphite, with no barrier": [0, 0, 0, 0, 0.0091, 0.015, 0.029], "still_changing_in_the_last_cycle": "325 °C", "C left in broken ligands by its first dose": [6.3, 5.8, 5.6, 5.3, 5.4, 8.0, 8.7], "at_400_°C_where_the_cycles_give_no_growth": {"left_on_each_nm2": {"Si*": 14, "cyclo[CCCHCHCHCH]*": 1.4, "C2*": 0.73, "CCHCHCHC*": 0.65}, "most_limiting_step": "The face is still slowly filling with C, of which the doses remove less than they bring."}}, "RPBE": {"outcomes": {"50 °C": "no growth of RuSi", "75 to 200 °C": "no growth of RuSi, with solid C favoured", "225 to 650 °C": "no growth of RuSi"}, "°C": [100, 150, 200, 250, 300, 350, 400], "Ru in a cycle": [0, 0, 0, 0, 0, 0, 0], "Si in a cycle": [0, 0, 0, 0, 0, 0, 0], "Ru from the precursor alone, with no sink for its carbon": [0, 0, 0, 0, 0, 0, 0], "Ru from the precursor alone, if its residues can form solids, and its carbon graphite, with no barrier": [0, 0, 0, 0, 0, 0, 0], "C left in broken ligands by its first dose": [0, 0, 0, 0, 0, 0, 0], "at_400_°C_where_the_cycles_give_no_growth": {"left_on_each_nm2": {"Si*": 12}}}, "rev-vdW-DF2, if every adsorbate crowds every other": {"50 °C": "no growth of RuSi", "75 to 175 °C": "no growth of RuSi, with solid C favoured", "200 to 300 °C": "no growth of RuSi, with solid Si3N4 favoured", "325 to 375 °C": "no growth of RuSi, with solid C favoured", "400 to 450 °C": "no growth of RuSi", "475 to 500 °C": "no growth of RuSi, with solid C favoured", "525 to 575 °C": "no growth of RuSi, with solid C favoured; the precursor by itself deposits more if its residues can form RuC (which is unstable to its elements at 300 °C, and so stands for an impure film)", "600 to 650 °C": "no growth of RuSi; the precursor by itself deposits more if its residues can form RuC (which is unstable to its elements at 300 °C, and so stands for an impure film)"}}, "one_simulated_cycle": {"about": "Cycle 20 of rev-vdW-DF2's simulation at 575 °C, on each nm². Only the largest amounts are given.", "doses": [{"dose": "Ru(C6H6)(chd)", "gases_given_off_less_taken_up": {"H2(g)": 0.32, "C2H2(g)": 0.27, "C6H6(g)": 0.18, "Ru(C6H6)(chd)(g)": -0.17}, "left_after_its_purge": {"Si*": 14, "C2*": 4.1}, "change_in_solids": {"Ru2Si3(s)": 0.086}}, {"dose": "SiH3N(CH3)2", "gases_given_off_less_taken_up": {"H2(g)": 0.4, "SiH3N(CH3)2(g)": -0.26, "CH3NCH2(g)": 0.24, "C2H2(g)": 0.21, "HCN(g)": 0.016}, "left_after_its_purge": {"Si*": 14, "C2*": 4.0, "C*": 0.093}, "change_in_solids": {}}]}, "simulated_window_up_to_400_°C": {"rev-vdW-DF2": "none", "r²SCAN+rVV10": "none", "optB88-vdW": "none", "RPBE": "none", "agreement": "No functional has one.", "rev-vdW-DF2, if every adsorbate crowds every other": "none"}}